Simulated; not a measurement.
{"formula": "V2Mo2Al3", "space_group": "R-3m", "property": "relaxed structure and formation energy", "method": {"name": "r²SCAN", "program": "dft", "known_error": "On alloys and other crystals with few anions or none in our tests, it missed measured formation enthalpies by 0.05 eV per atom and volumes by 1.5% on average. Its competing phases and elements may have used any of our builds. Put on one zero, their energies agreed within 0.13 meV per atom in nine of ten, but about one magnetic run in fifty ended in another state."}, "notes": ["A learned potential took the relaxation's first steps, and DFT finished it. No distortion of lower symmetry was looked for, except any that an order of spins or orbitals brings, so the crystal may be unstable against one.", "In our tests the cohesive energies of 22 transition metals missed by 0.4 eV per atom on average, and a compound carries its elements' errors in proportion.", "The states at the Fermi level are averaged over about 0.1 eV.", "A label such as Al1 counts that element's sites, in the structure's order.", "The formation energy is relative to bcc V, bcc Mo and fcc Al.", "Our list of phases has no other structure of this formula, so none was compared."], "values": {"formation_energy_eV_per_atom": -0.239, "energy_above_hull_meV_per_atom": 83, "cohesive_energy_eV_per_atom": 4.72, "band_gap_eV": 0.0, "states_at_fermi_level_per_eV_per_atom": 0.85, "unenhanced_sommerfeld_coefficient_mJ_per_K2_per_mol_of_atoms": 2.01, "density_g_per_cm3": 6.15, "volume_Å3_per_atom": 14.45, "magnetic_order": "none", "dimensions_of_bonding": 3, "is_polar": false, "nearest_neighbours_Å": {"V–Mo": 2.56, "V–Al": 2.63}, "neighbours": {"V": "4 Mo (1 at 2.56 and 3 at 2.63 Å), 7 Al (1 at 2.63, 3 at 2.66 and 3 at 3.09 Å) and 3 V at 3.06 Å", "Mo": "4 V (1 at 2.56 and 3 at 2.63 Å), 9 Al (3 at 2.70, 3 at 3.02 and 3 at 3.10 Å) and 1 Mo at 2.84 Å", "Al1": "6 V at 2.66 Å, 2 Al at 2.69 Å and 6 Mo at 3.02 Å", "Al2": "4 V (1 at 2.63 and 3 at 3.09 Å), 4 Al (3 at 2.64 and 1 at 2.69 Å) and 6 Mo (3 at 2.70 and 3 at 3.10 Å)"}, "lowest_mixture_of_other_formulas": [{"formula": "VAl", "space_group": "P2_1/m", "share_of_atoms": 0.471, "formation_energy_eV_per_atom": -0.351, "structure_is_from": "OQMD"}, {"formula": "VMo5Al2", "space_group": "P-4m2", "share_of_atoms": 0.402, "formation_energy_eV_per_atom": -0.274, "structure_is_from": "OQMD"}, {"formula": "Mo3Al8", "space_group": "C2/m", "share_of_atoms": 0.127, "formation_energy_eV_per_atom": -0.372, "structure_is_from": "the Materials Project"}], "energy_above_that_mixture_meV_per_atom": 83}, "structure": {"cell": {"a": 4.34, "c": 18.604}, "sites": [["V", "6c", 0, 0, 0.286], ["Mo", "6c", 0, 0, 0.4238], ["Al", "3a", 0, 0, 0], ["Al", "6c", 0, 0, 0.1447]], "relaxed_in": "r²SCAN", "before_relaxation": {"source": "a calculated one from the Alexandria database", "space_group": "R-3m", "cell": {"a": 4.371, "c": 18.607}, "sites": [["V", "6c", 0, 0, 0.2867], ["Mo", "6c", 0, 0, 0.4241], ["Al", "3a", 0, 0, 0], ["Al", "6c", 0, 0, 0.1447]]}}, "notes_on_the_results": {"notes": ["The hull is built from a list of measured and predicted phases of these elements, in the same method. Most of those were relaxed by a learned potential and then loosely by DFT, which in a few left the potential's cell as it was. Where a further search of such a phase's structure and magnetic order ended lower and lowers the hull, that result counts.", "No lower state came from starting with parallel or opposed spins. The first, coarse run had moments, which died in the relaxation."]}, "run_times": {"relaxation_and_ground_state": ["The learned potential PET-OMat, first guess at the structure, which DFT may not use (7 atoms): 13 s on 4 vCPUs (AMD EPYC).", "r²SCAN single point, 15 runs: from 5 s (7 atoms, 338 k-points, light settings) to 19 s (14 atoms, 169 k-points, spin-polarised, light settings) on 4 vCPUs (Intel Xeon), summing to 2.9 min.", "r²SCAN single point, 2 runs (14 atoms, 160 k-points, spin-polarised, light settings): 16 to 30 s each on 16 vCPUs (Intel Xeon).", "r²SCAN relaxation, 2 runs (7 atoms, 392 k-points, spin-polarised, 5 steps): 14 s each on 16 vCPUs (Intel Xeon).", "r²SCAN single point with band energies (7 atoms, 500 k-points, bands at 284 k-points): 7 s on 16 vCPUs (Intel Xeon).", "Together these used 34 vCPU-minutes."]}}